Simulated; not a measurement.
{"formula": "MgIr4ZnGa2", "space_group": "P4/mmm", "property": "surface energy and work function", "of": {"face": "(1 0 1)", "terminations": ["MgZn, with 2 Ir at 0.87 Å beneath it as cut", "2 Ir, with 2 Ga at 0.87 Å beneath it as cut"]}, "method": {"name": "r²SCAN on a slab", "program": "dft", "known_error": "In our r²SCAN tests, work functions were 0.2 eV too low on average and up to 0.7 (37 faces of 16 crystals), and five elements' mean surface energies within 21% of measurement; compounds' are untested."}, "notes": ["The surface stress is rough: in our test on one face of a metal, it went from 0.8 to 1.9 N/m with the mesh and the thickness.", "The slab's two sides differ, so its energy and stress are their means, and any pair of numbers is in the order of the terminations.", "The slab is bare and stoichiometric. A learned potential (PET-OMat) chose its cut and starting positions, from which r²SCAN relaxed it, with its middle held. A reconstruction may have been missed, and no other thickness was tried.", "The values leave out spin–orbit coupling."], "structure": {"cell": {"a": 4.275, "c": 6.05}, "sites": [["Mg", "1a", 0, 0, 0], ["Ir", "4i", 0, 0.5, 0.2553], ["Zn", "1d", 0.5, 0.5, 0.5], ["Ga", "1b", 0, 0, 0.5], ["Ga", "1c", 0.5, 0.5, 0]], "relaxed_in": "r²SCAN", "starting_structure": "a calculated one from the Open Quantum Materials Database", "slab": {"atoms": 24, "thickness_A": 10.5, "surface_cell": {"a": 4.28, "b": 7.41, "gamma": 90.0}}}, "values": {"mean_surface_energy_J_per_m2": 2.46, "work_function_eV": [3.75, 5.09], "mean_tensile_surface_stress_averaged_over_directions_N_per_m": 2.8, "outer_atoms_move_out_from_slab_middle_A": [{"Zn": -0.04, "Mg": 0.11}, {"Ir": -0.19}]}, "ground_state": {"method": "r²SCAN", "program": "dft", "energy_above_hull_meV_per_atom": 0, "magnetic_order": "none"}, "notes_on_the_results": {"notes": ["The cut breaks 18.9 Ir–Ir (2.96 to 3.09 Å), 12.6 Ir–Ga (2.60 to 2.64 Å), 12.6 Ir–Zn (2.60 Å), 12.6 Mg–Ir (2.64 Å), 9.5 Mg–Ga (3.02 to 3.03 Å) and 9.5 Zn–Ga (3.02 to 3.03 Å) bonds per nm², for the two new faces together.", "Another cut of this face gives 2.4 J/m², as the mean of its two sides.", "Another cut of this face gives 2.38 J/m²."]}, "run_times": {"this_property": ["The learned potential PET-OMat, first guess at the structure, which DFT may not use (8 atoms): 8 s on 4 vCPUs (Intel Xeon).", "The learned potential PET-OMat, screening and relaxations of candidate slabs, 4 runs (at most 112 atoms): from 22 s (1 face) to 3.1 min (13 faces) on 16 vCPUs, summing to 4.9 min.", "r²SCAN relaxation in a fixed cell, 6 runs (cell with vacuum): from 17 s (24 atoms, 81 k-points, 4 steps) to 95 s (48 atoms, 25 k-points, 5 steps) on 16 vCPUs, summing to 5.7 min.", "r²SCAN single point, 8 runs: from 16 s (16 atoms, 891 k-points) to 2.8 min (48 atoms, 56 k-points, cell with vacuum) on 16 vCPUs (Intel Xeon), summing to 9.9 min.", "r²SCAN single point, 3 runs (8 atoms): from 30 s (1,859 k-points) to 92 s (1,976 k-points) on 4 vCPUs (Intel Xeon), summing to 2.9 min.", "Together these used 5.6 vCPU-hours.", "These runs were for 6 cuts of its faces together."]}}